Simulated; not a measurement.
{"formula": "MnH3C7O3", "space_group": "P-1", "property": "spin–orbit splittings at the band edges", "method": {"name": "r²SCAN with spin–orbit coupling", "program": "dft", "known_error": "In our tests on 11 semiconductors with no atom heavier than tellurium, r²SCAN's split-off energies were typically 5% under the measured ones (in Carrier and Wei, arXiv:cond-mat/0403409), while its gaps are usually too narrow, and its spin splittings have had only one test against measurement (Sakano et al., arXiv:1205.3005)."}, "notes": ["The bands, and so the gap, were made self-consistent with spin–orbit coupling, with no atom moved.", "The crystal has an inversion, which with time reversal keeps every level twofold, so no band's spins are split.", "Coordinates of k are in the reciprocal axes of the conventional cell.", "The remaining notes are on the crystal's structure and ground state.", "In a crystal of molecules, the gap in r²SCAN+rVV10 was typically 35 to 45% narrower than by G₀W₀ in our tests."], "values": {"r²SCAN_gap_without_the_coupling_eV": 2.73, "r²SCAN_gap_with_the_coupling_eV": 2.72, "valence_top_at": "zone-boundary point k = (0, 0.5, 0.5)", "conduction_bottom_at": "zone-boundary point k = (0, 0.5, 0.5)", "valence_spin_splitting_meV": 0, "valence_spin_splitting_coefficient_α_eV_Å": 0, "conduction_spin_splitting_meV": 0, "conduction_spin_splitting_coefficient_α_eV_Å": 0}, "structure": {"cell": {"a": 6.597, "b": 6.837, "c": 8.13, "alpha": 74.3, "beta": 77.5, "gamma": 65.68}, "sites": [["Mn", "2i", 0.1694, 0.3657, 0.2203], ["H", "2i", 0.031, 0.0679, 0.1257], ["H", "2i", 0.2335, 0.7044, 0.637], ["H", "2i", 0.2655, 0.2878, 0.7358], ["C", "2i", 0.0114, 0.7605, 0.8817], ["C", "2i", 0.0492, 0.3919, 0.9766], ["C", "2i", 0.1552, 0.6368, 0.7567], ["C", "2i", 0.1692, 0.4163, 0.8063], ["C", "2i", 0.2116, 0.1896, 0.4228], ["C", "2i", 0.2458, 0.5574, 0.2784], ["C", "2i", 0.4442, 0.2121, 0.1338], ["O", "2i", 0.2375, 0.0705, 0.5549], ["O", "2i", 0.2918, 0.6802, 0.3214], ["O", "2i", 0.3823, 0.8887, 0.9281]], "relaxed_in": "r²SCAN+rVV10", "starting_structure": "a measured one from the Crystallography Open Database"}, "ground_state": {"method": "r²SCAN+rVV10", "program": "dft", "energy_above_hull_meV_per_atom": 383, "magnetic_order": "none"}, "notes_on_the_results": {"notes": ["Without the coupling, neither edge is a threefold level that lies clear of the other bands, so no split-off energy is given.", "The remaining notes are on the crystal's structure and ground state.", "Its volume ends 6% smaller than in the measured structure from which it began. The calculation leaves out thermal and zero-point expansion."]}, "run_times": {"this_property": ["r²SCAN single point (28 atoms, 32 k-points): 13 s on 4 vCPUs (AMD EPYC).", "r²SCAN single point (28 atoms, 120 k-points): 12 s on 16 vCPUs (Intel Xeon).", "r²SCAN single point with band energies, 3 runs (28 atoms, 32 k-points): from 7 s (bands at 15 k-points) to 12 s (bands at 130 k-points) on 16 vCPUs (AMD EPYC), summing to 28 s.", "r²SCAN+SOC single point with band energies (28 atoms, 32 k-points, with a search for the band edges over many further k-points): 23 s on 16 vCPUs (AMD EPYC).", "Together these used 18 vCPU-minutes."]}}